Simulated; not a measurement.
{"formula": "MgScVS4", "space_group": "Imma", "property": "infrared spectrum", "method": {"name": "r²SCAN, from the harmonic vibrations at Γ and the Born charges, with those charges from Berry phases, and with the electronic permittivity in PBEsol+U (U = 2.4 eV on V)", "program": "dft", "known_error": "In our tests of r²SCAN on 200 measured infrared and Raman lines of 41 crystals, half of the frequencies were within 1.6% and nine in ten within 7%, soft ones worst, but no intensity was compared with a measurement; none of those tests was on a magnet."}, "notes": ["By symmetry, the optical modes are 5Ag + 2B1g + 4B2g + 4B3g, seen in Raman spectra alone; 8B1u + 6B2u + 6B3u, seen in infrared spectra alone; and 4Au, seen in neither.", "Only a few kinds of bond are examined in naming a mode's motion, so it may also stretch others.", "The magnetic order has less symmetry than the atoms, and the modes are averaged over its domains, so any splitting that it causes is left out.", "The lines are at their harmonic, transverse frequencies. Stability away from Γ wasn't calculated. Intensities are areas, averaged over directions and for a mole of the formula as it's written. A relative one has the largest as 100, and is null where symmetry forbids the line. Brackets give the direction of the field that is absorbed. Only the main shares of the kinetic energy are given.", "The remaining notes are on the crystal's structure and ground state.", "r²SCAN can choose the wrong magnetic order, or give one to a crystal that really has none."], "caution": "Some of these results are doubtful; see the notes after them.", "structure": {"cell": {"a": 7.425, "b": 7.45, "c": 10.346}, "sites": [["Mg", "4e", 0, 0.25, 0.6261], ["Sc", "4a", 0, 0, 0], ["V", "4c", 0.25, 0.25, 0.25], ["S", "8h", 0, 0.0276, 0.2478], ["S", "8i", 0.2372, 0.25, 0.0132]], "relaxed_in": "r²SCAN", "starting_structure": "a calculated one from the Alexandria database"}, "values": {"infrared_active_lines": 20, "strongest_line_cm-1": 240, "its_intensity_km_per_mol": 1027, "total_intensity_km_per_mol": 4200, "highest_polar_longitudinal_frequency_cm-1": 410, "lines": [{"frequency_cm-1": 104, "symmetry": "B2u (∥ b)", "relative_intensity": 0, "raman_active": false, "kinetic_energy": "Sc 47%, S 38%, V 16%"}, {"frequency_cm-1": 105, "symmetry": "Au", "relative_intensity": null, "raman_active": false, "kinetic_energy": "Sc 48%, S 43%"}, {"frequency_cm-1": 110, "symmetry": "B3u (∥ a)", "relative_intensity": 0, "raman_active": false, "kinetic_energy": "V 49%, S 37%"}, {"frequency_cm-1": 125, "symmetry": "B2u (∥ b)", "relative_intensity": 0, "raman_active": false, "kinetic_energy": "S 37%, Sc 37%, Mg 23%"}, {"frequency_cm-1": 130, "symmetry": "B3u (∥ a)", "relative_intensity": 2, "raman_active": false, "kinetic_energy": "S 38%, V 30%, Mg 23%"}, {"frequency_cm-1": 133, "symmetry": "B1u (∥ c)", "relative_intensity": 1, "raman_active": false, "kinetic_energy": "S 38%, Mg 25%, V 23%"}, {"frequency_cm-1": 156, "symmetry": "B1u (∥ c)", "relative_intensity": 0, "raman_active": false, "kinetic_energy": "Sc 46%, V 33%, S 18%"}, {"frequency_cm-1": 159, "symmetry": "Au", "relative_intensity": null, "raman_active": false, "kinetic_energy": "V 67%, S 17%, Sc 16%"}, {"frequency_cm-1": 180, "symmetry": "B3g", "relative_intensity": null, "raman_active": true, "kinetic_energy": "S 52%, Mg 48%"}, {"frequency_cm-1": 186, "symmetry": "Ag", "relative_intensity": null, "raman_active": true, "kinetic_energy": "Mg 55%, S 45%"}, {"frequency_cm-1": 190, "symmetry": "B2g", "relative_intensity": null, "raman_active": true, "kinetic_energy": "S 65%, Mg 35%"}, {"frequency_cm-1": 201, "symmetry": "B2g", "relative_intensity": null, "raman_active": true, "kinetic_energy": "S 83%, Mg 17%"}, {"frequency_cm-1": 209, "symmetry": "B1g", "relative_intensity": null, "raman_active": true, "kinetic_energy": "S 100%", "motion": "stretches V–S"}, {"frequency_cm-1": 210, "symmetry": "B3g", "relative_intensity": null, "raman_active": true, "kinetic_energy": "S 95%"}, {"frequency_cm-1": 218, "symmetry": "Ag", "relative_intensity": null, "raman_active": true, "kinetic_energy": "S 99%"}, {"frequency_cm-1": 221, "symmetry": "B1g", "relative_intensity": null, "raman_active": true, "kinetic_energy": "S 100%"}, {"frequency_cm-1": 233, "symmetry": "Au", "relative_intensity": null, "raman_active": false, "kinetic_energy": "S 63%, V 22%", "motion": "stretches V–S"}, {"frequency_cm-1": 233, "symmetry": "B2u (∥ b)", "relative_intensity": 48, "raman_active": false, "kinetic_energy": "S 55%, V 25%, Sc 19%", "motion": "stretches V–S"}, {"frequency_cm-1": 240, "symmetry": "B1u (∥ c)", "relative_intensity": 100, "raman_active": false, "kinetic_energy": "S 46%, V 30%, Sc 23%", "motion": "stretches V–S"}, {"frequency_cm-1": 242, "symmetry": "B3u (∥ a)", "relative_intensity": 18, "raman_active": false, "kinetic_energy": "S 61%, V 26%", "motion": "stretches V–S"}, {"frequency_cm-1": 250, "symmetry": "B2u (∥ b)", "relative_intensity": 57, "raman_active": false, "kinetic_energy": "S 52%, Sc 46%"}, {"frequency_cm-1": 264, "symmetry": "B1u (∥ c)", "relative_intensity": 2, "raman_active": false, "kinetic_energy": "S 40%, V 39%, Sc 18%"}, {"frequency_cm-1": 268, "symmetry": "B3u (∥ a)", "relative_intensity": 54, "raman_active": false, "kinetic_energy": "S 50%, V 49%", "motion": "stretches V–S"}, {"frequency_cm-1": 271, "symmetry": "B1u (∥ c)", "relative_intensity": 0, "raman_active": false, "kinetic_energy": "S 66%, V 20%"}, {"frequency_cm-1": 277, "symmetry": "Au", "relative_intensity": null, "raman_active": false, "kinetic_energy": "S 77%, Sc 22%"}, {"frequency_cm-1": 279, "symmetry": "B3g", "relative_intensity": null, "raman_active": true, "kinetic_energy": "S 88%"}, {"frequency_cm-1": 279, "symmetry": "B2g", "relative_intensity": null, "raman_active": true, "kinetic_energy": "S 92%", "motion": "stretches V–S"}, {"frequency_cm-1": 283, "symmetry": "Ag", "relative_intensity": null, "raman_active": true, "kinetic_energy": "S 94%"}, {"frequency_cm-1": 298, "symmetry": "B2u (∥ b)", "relative_intensity": 11, "raman_active": false, "kinetic_energy": "Mg 45%, Sc 26%, V 26%"}, {"frequency_cm-1": 309, "symmetry": "B1u (∥ c)", "relative_intensity": 9, "raman_active": false, "kinetic_energy": "Mg 47%, Sc 32%"}, {"frequency_cm-1": 311, "symmetry": "B3u (∥ a)", "relative_intensity": 5, "raman_active": false, "kinetic_energy": "Mg 50%, Sc 29%, V 20%"}, {"frequency_cm-1": 352, "symmetry": "B1u (∥ c)", "relative_intensity": 28, "raman_active": false, "kinetic_energy": "S 68%", "motion": "stretches V–S and Mg–S"}, {"frequency_cm-1": 353, "symmetry": "Ag", "relative_intensity": null, "raman_active": true, "kinetic_energy": "S 74%, Mg 26%", "motion": "stretches Mg–S"}, {"frequency_cm-1": 354, "symmetry": "B3g", "relative_intensity": null, "raman_active": true, "kinetic_energy": "S 65%, Mg 35%", "motion": "stretches Mg–S"}, {"frequency_cm-1": 357, "symmetry": "B2u (∥ b)", "relative_intensity": 27, "raman_active": false, "kinetic_energy": "S 63%, Mg 21%", "motion": "stretches Mg–S"}, {"frequency_cm-1": 367, "symmetry": "B2g", "relative_intensity": null, "raman_active": true, "kinetic_energy": "S 60%, Mg 40%", "motion": "stretches Mg–S"}, {"frequency_cm-1": 370, "symmetry": "B3u (∥ a)", "relative_intensity": 38, "raman_active": false, "kinetic_energy": "S 61%, Sc 17%, Mg 15%", "motion": "stretches Mg–S"}, {"frequency_cm-1": 373, "symmetry": "Ag", "relative_intensity": null, "raman_active": true, "kinetic_energy": "S 88%", "motion": "stretches Mg–S"}, {"frequency_cm-1": 374, "symmetry": "B1u (∥ c)", "relative_intensity": 9, "raman_active": false, "kinetic_energy": "S 66%, Sc 21%"}]}, "ground_state": {"method": "r²SCAN", "program": "dft", "energy_above_hull_meV_per_atom": 42, "magnetic_order": "antiferromagnetic"}, "notes_on_the_results": {"notes": ["HSE06 gave no electronic permittivity. The response to a field didn't converge with the k-points of our usual mesh, and no finer one was run. So PBEsol stood in for HSE06, with a U of 2.4 eV on V. In our tests PBEsol+U's value was 8 to 34% above HSE06's in seven magnets, and 81% in one with a narrow gap, so it doesn't compare well with another crystal's in HSE06.", "The Born charges, as means over directions and each element's atoms, are 2.36 for Mg, 3.69 for Sc, 3.00 for V and −2.26 for S. A line's dipole needn't follow from the mean Born charges, since their principal values run from 2.20 to 5.96 for Sc and from 2.03 to 4.46 for V.", "The remaining notes are on the crystal's structure and ground state.", "In its magnetic order, a distortion strains the crystal by up to 0.9% and shifts atoms by up to 0.03 Å, which is averaged out in the structure that is given.", "Without a U, the gap in r²SCAN of a compound with moments on an open d shell can be several times too narrow."]}, "run_times": {"this_property": ["r²SCAN finite-difference Γ-point phonons with their ground state (28 atoms, 72 k-points, spin-polarised): 92 min on 16 vCPUs (Intel Xeon).", "r²SCAN single point with Berry-phase polarisation, 45 runs (28 atoms, 100 k-points, spin-polarised): 82 s to 5.3 min each on 16 vCPUs (Intel Xeon), summing to 2.9 h.", "HSE06 single point (28 atoms, 16 k-points, spin-polarised): 3.0 min on 16 vCPUs (Intel Xeon).", "HSE06 DFPT permittivity and Born charges with their ground state (28 atoms, 16 k-points, spin-polarised): 4.5 h on 32 vCPUs (Intel Xeon).", "PBEsol+U single point, 2 runs (28 atoms, 18 k-points, spin-polarised): 40 to 46 s each on 4 vCPUs (Intel Xeon).", "PBEsol+U single point (28 atoms, 72 k-points, spin-polarised): 42 s on 16 vCPUs (Intel Xeon).", "PBEsol+U search for the lowest filling of the orbitals (28 atoms, 4 k-points, spin-polarised, light settings): 2.2 min on 4 vCPUs (Intel Xeon).", "PBEsol+U single point with band energies, 3 runs (28 atoms, 72 k-points, spin-polarised): from 53 s (bands at 15 k-points) to 82 s (bands at 78 k-points) on 16 vCPUs (Intel Xeon), summing to 3.3 min.", "PBEsol+U DFPT permittivity and Born charges with their ground state (28 atoms, 36 k-points, 384-point k-mesh for the field's response in a reduced basis, spin-polarised): 14 min on 32 vCPUs (Intel Xeon).", "Together these used 225 vCPU-hours."]}}